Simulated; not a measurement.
{"series": "A molecule breaks one of a surface atom's bonds (the etchant: H₂O; the proton's relay: H₂O; the surface: Si(111), with one X on each top Si atom; the site: 1; the bond: to X; the atom's end groups: X; the atom's bonds to the solid: 3)", "what_changes": "the halogen X", "about": "These values are gathered from the members' own records, and the series may have further members that aren't given here. A pair of members is compared in the methods that have both. The methods disagree on it if two put it in opposite orders, each by more than any stated margin, and it's otherwise too close to tell if one is within that margin. Signs are counted likewise. A percentage is null where the mean size is within the margin. Agreement between methods doesn't show that they're right.", "quantities": [{"quantity": "the barrier from the lowest earlier minimum on the surface to the saddle, in eV", "methods_and_checks": ["Plane-wave PAW DFT on slabs in the DFT code, with no zero-point terms. A learned potential proposed the structures, r²SCAN+rVV10 converged them, and any other method is a single point on those. Where 17 saddles from the same search were set against experiments, mostly for small molecules on silicon and metals, r²SCAN+rVV10's energy from the gas was off by 0.38 eV on average (70% of their mean size), and too low in 16. Against seven measured activation energies of eliminations from silanes, halodisilanes and germanes in the gas, r²SCAN+rVV10 with zero-point terms was off by 0.18 eV on average (8%), and missed our mark on the changes between like reactions (0.28 eV off, or about 100% of their mean size). On those molecules ωB97M-V (7%) and CCSD(T) (5%) met our marks. The highest step of one atom's removal didn't predict the measured activation energies of eight whole etches of Si and SiO₂, and missed our mark. Three of those, all by halogens or their atoms, had a stage for which no path to a stable product was found, and the other five were off by 0.8 eV on average (about 80%). RPBE has no dispersion term, so can put a state that dispersion binds, as it does a large adsorbed molecule, far too high. The methods' agreement is therefore also counted without it. A value “on a cluster” is a hybrid's on the slab, corrected to the named method on a cluster that is cut from it, and so isn't independent of that hybrid's."], "members": [{"member": "F", "note": "Its own record lists a doubt.", "r²SCAN+rVV10": 0.33, "CCSD(T) on a cluster": 0.34, "HSE06-D3(BJ)": 0.36, "rev-vdW-DF2": 0.31, "RPBE": 0.36, "ωB97M-V": 0.32}, {"member": "Cl", "r²SCAN+rVV10": 0.89, "CCSD(T) on a cluster": 1.08, "HSE06-D3(BJ)": 1.02, "rev-vdW-DF2": 0.88, "RPBE": 1.71, "ωB97M-V": 0.99}], "agreement": {"margin": 0.03, "all methods but CCSD(T) on a cluster and RPBE": {"on_each_member's_sign": {"agree": 2, "disagree": 0}, "on_each_pair's_order": {"agree": 1, "disagree": 0}}, "all methods": {"on_each_member's_sign": {"agree": 2, "disagree": 0}, "on_each_pair's_order": {"agree": 1, "disagree": 0}}, "HSE06-D3(BJ) against r²SCAN+rVV10": {"on_each_member's_sign": {"agree": 2, "disagree": 0}, "on_each_pair's_order": {"agree": 1, "disagree": 0}, "mean_difference": 0.08, "mean_absolute_difference_as_percent_of_the_mean_size": 13.1, "mean_absolute_difference_in_changes_between_members_as_percent_of_their_mean_size": 17.9}, "rev-vdW-DF2 against r²SCAN+rVV10": {"on_each_member's_sign": {"agree": 2, "disagree": 0}, "on_each_pair's_order": {"agree": 1, "disagree": 0}, "mean_difference": -0.015, "mean_absolute_difference_as_percent_of_the_mean_size": 2.5, "mean_absolute_difference_in_changes_between_members_as_percent_of_their_mean_size": 1.8}, "ωB97M-V against r²SCAN+rVV10": {"on_each_member's_sign": {"agree": 2, "disagree": 0}, "on_each_pair's_order": {"agree": 1, "disagree": 0}, "mean_difference": 0.045, "mean_absolute_difference_as_percent_of_the_mean_size": 9.0, "mean_absolute_difference_in_changes_between_members_as_percent_of_their_mean_size": 19.6}, "CCSD(T) on a cluster against r²SCAN+rVV10": {"on_each_member's_sign": {"agree": 2, "disagree": 0}, "on_each_pair's_order": {"agree": 1, "disagree": 0}, "mean_difference": 0.1, "mean_absolute_difference_as_percent_of_the_mean_size": 16.4, "mean_absolute_difference_in_changes_between_members_as_percent_of_their_mean_size": 32.1}, "RPBE against r²SCAN+rVV10": {"on_each_member's_sign": {"agree": 2, "disagree": 0}, "on_each_pair's_order": {"agree": 1, "disagree": 0}, "mean_difference": 0.425, "mean_absolute_difference_as_percent_of_the_mean_size": 69.7, "mean_absolute_difference_in_changes_between_members_as_percent_of_their_mean_size": 141.1}}}, {"quantity": "the largest rise on the whole way from the reactants to the products, any desorption included, in eV", "methods_and_checks": ["Plane-wave PAW DFT on slabs in the DFT code, with no zero-point terms. A learned potential proposed the structures, r²SCAN+rVV10 converged them, and any other method is a single point on those. Where 17 saddles from the same search were set against experiments, mostly for small molecules on silicon and metals, r²SCAN+rVV10's energy from the gas was off by 0.38 eV on average (70% of their mean size), and too low in 16. Against seven measured activation energies of eliminations from silanes, halodisilanes and germanes in the gas, r²SCAN+rVV10 with zero-point terms was off by 0.18 eV on average (8%), and missed our mark on the changes between like reactions (0.28 eV off, or about 100% of their mean size). On those molecules ωB97M-V (7%) and CCSD(T) (5%) met our marks. The highest step of one atom's removal didn't predict the measured activation energies of eight whole etches of Si and SiO₂, and missed our mark. Three of those, all by halogens or their atoms, had a stage for which no path to a stable product was found, and the other five were off by 0.8 eV on average (about 80%). RPBE has no dispersion term, so can put a state that dispersion binds, as it does a large adsorbed molecule, far too high. The methods' agreement is therefore also counted without it. A value “on a cluster” is a hybrid's on the slab, corrected to the named method on a cluster that is cut from it, and so isn't independent of that hybrid's."], "members": [{"member": "F", "note": "Its own record lists a doubt. It includes the relay's own desorption.", "r²SCAN+rVV10": 1.15, "CCSD(T) on a cluster": 0.85, "HSE06-D3(BJ)": 0.91, "rev-vdW-DF2": 0.99, "RPBE": 0.54, "ωB97M-V": 0.99}, {"member": "Cl", "r²SCAN+rVV10": 0.89, "CCSD(T) on a cluster": 1.08, "HSE06-D3(BJ)": 1.02, "rev-vdW-DF2": 0.88, "RPBE": 1.71, "ωB97M-V": 0.99}], "agreement": {"margin": 0.03, "all methods but CCSD(T) on a cluster and RPBE": {"on_each_member's_sign": {"agree": 2, "disagree": 0}, "on_each_pair's_order": {"agree": 0, "disagree": 1}}, "all methods": {"on_each_member's_sign": {"agree": 2, "disagree": 0}, "on_each_pair's_order": {"agree": 0, "disagree": 1}}, "HSE06-D3(BJ) against r²SCAN+rVV10": {"on_each_member's_sign": {"agree": 2, "disagree": 0}, "on_each_pair's_order": {"agree": 0, "disagree": 1}, "mean_difference": -0.055, "mean_absolute_difference_as_percent_of_the_mean_size": 18.1, "mean_absolute_difference_in_changes_between_members_as_percent_of_their_mean_size": 142.3}, "rev-vdW-DF2 against r²SCAN+rVV10": {"on_each_member's_sign": {"agree": 2, "disagree": 0}, "on_each_pair's_order": {"agree": 1, "disagree": 0}, "mean_difference": -0.085, "mean_absolute_difference_as_percent_of_the_mean_size": 8.3, "mean_absolute_difference_in_changes_between_members_as_percent_of_their_mean_size": 57.7}, "ωB97M-V against r²SCAN+rVV10": {"on_each_member's_sign": {"agree": 2, "disagree": 0}, "on_each_pair's_order": {"agree": 0, "disagree": 0, "too_close_to_tell": 1}, "mean_difference": -0.03, "mean_absolute_difference_as_percent_of_the_mean_size": 12.7, "mean_absolute_difference_in_changes_between_members_as_percent_of_their_mean_size": 100.0}, "CCSD(T) on a cluster against r²SCAN+rVV10": {"on_each_member's_sign": {"agree": 2, "disagree": 0}, "on_each_pair's_order": {"agree": 0, "disagree": 1}, "mean_difference": -0.055, "mean_absolute_difference_as_percent_of_the_mean_size": 24.0, "mean_absolute_difference_in_changes_between_members_as_percent_of_their_mean_size": 188.5}, "RPBE against r²SCAN+rVV10": {"on_each_member's_sign": {"agree": 2, "disagree": 0}, "on_each_pair's_order": {"agree": 0, "disagree": 1}, "mean_difference": 0.105, "mean_absolute_difference_as_percent_of_the_mean_size": 70.1, "mean_absolute_difference_in_changes_between_members_as_percent_of_their_mean_size": 550.0}}}, {"quantity": "the saddle's energy from the gas, in eV", "methods_and_checks": ["Plane-wave PAW DFT on slabs in the DFT code, with no zero-point terms. A learned potential proposed the structures, r²SCAN+rVV10 converged them, and any other method is a single point on those. Where 17 saddles from the same search were set against experiments, mostly for small molecules on silicon and metals, r²SCAN+rVV10's energy from the gas was off by 0.38 eV on average (70% of their mean size), and too low in 16. Against seven measured activation energies of eliminations from silanes, halodisilanes and germanes in the gas, r²SCAN+rVV10 with zero-point terms was off by 0.18 eV on average (8%), and missed our mark on the changes between like reactions (0.28 eV off, or about 100% of their mean size). On those molecules ωB97M-V (7%) and CCSD(T) (5%) met our marks. The highest step of one atom's removal didn't predict the measured activation energies of eight whole etches of Si and SiO₂, and missed our mark. Three of those, all by halogens or their atoms, had a stage for which no path to a stable product was found, and the other five were off by 0.8 eV on average (about 80%). RPBE has no dispersion term, so can put a state that dispersion binds, as it does a large adsorbed molecule, far too high. The methods' agreement is therefore also counted without it. A value “on a cluster” is a hybrid's on the slab, corrected to the named method on a cluster that is cut from it, and so isn't independent of that hybrid's."], "members": [{"member": "F", "note": "Its own record lists a doubt.", "r²SCAN+rVV10": -0.54, "CCSD(T) on a cluster": -0.26, "HSE06-D3(BJ)": -0.32, "rev-vdW-DF2": -0.43, "RPBE": 0.54, "ωB97M-V": -0.41}, {"member": "Cl", "r²SCAN+rVV10": 0.4, "CCSD(T) on a cluster": 0.64, "HSE06-D3(BJ)": 0.57, "rev-vdW-DF2": 0.44, "RPBE": 1.62, "ωB97M-V": 0.54}], "agreement": {"margin": 0.03, "all methods but CCSD(T) on a cluster and RPBE": {"on_each_member's_sign": {"agree": 2, "disagree": 0}, "on_each_pair's_order": {"agree": 1, "disagree": 0}}, "all methods": {"on_each_member's_sign": {"agree": 1, "disagree": 1}, "on_each_pair's_order": {"agree": 1, "disagree": 0}}, "HSE06-D3(BJ) against r²SCAN+rVV10": {"on_each_member's_sign": {"agree": 2, "disagree": 0}, "on_each_pair's_order": {"agree": 1, "disagree": 0}, "mean_difference": 0.195, "mean_absolute_difference_as_percent_of_the_mean_size": 41.5, "mean_absolute_difference_in_changes_between_members_as_percent_of_their_mean_size": 5.3}, "rev-vdW-DF2 against r²SCAN+rVV10": {"on_each_member's_sign": {"agree": 2, "disagree": 0}, "on_each_pair's_order": {"agree": 1, "disagree": 0}, "mean_difference": 0.075, "mean_absolute_difference_as_percent_of_the_mean_size": 16.0, "mean_absolute_difference_in_changes_between_members_as_percent_of_their_mean_size": 7.4}, "ωB97M-V against r²SCAN+rVV10": {"on_each_member's_sign": {"agree": 2, "disagree": 0}, "on_each_pair's_order": {"agree": 1, "disagree": 0}, "mean_difference": 0.135, "mean_absolute_difference_as_percent_of_the_mean_size": 28.7, "mean_absolute_difference_in_changes_between_members_as_percent_of_their_mean_size": 1.1}, "CCSD(T) on a cluster against r²SCAN+rVV10": {"on_each_member's_sign": {"agree": 2, "disagree": 0}, "on_each_pair's_order": {"agree": 1, "disagree": 0}, "mean_difference": 0.26, "mean_absolute_difference_as_percent_of_the_mean_size": 55.3, "mean_absolute_difference_in_changes_between_members_as_percent_of_their_mean_size": 4.3}, "RPBE against r²SCAN+rVV10": {"on_each_member's_sign": {"agree": 1, "disagree": 1}, "on_each_pair's_order": {"agree": 1, "disagree": 0}, "mean_difference": 1.15, "mean_absolute_difference_as_percent_of_the_mean_size": 244.7, "mean_absolute_difference_in_changes_between_members_as_percent_of_their_mean_size": 14.9}}}, {"quantity": "the adsorption energy, in eV", "methods_and_checks": ["Plane-wave PAW DFT on slabs in the DFT code, with no zero-point terms. A learned potential proposed the structures, r²SCAN+rVV10 converged them, and any other method is a single point on those. Where 17 saddles from the same search were set against experiments, mostly for small molecules on silicon and metals, r²SCAN+rVV10's energy from the gas was off by 0.38 eV on average (70% of their mean size), and too low in 16. Against seven measured activation energies of eliminations from silanes, halodisilanes and germanes in the gas, r²SCAN+rVV10 with zero-point terms was off by 0.18 eV on average (8%), and missed our mark on the changes between like reactions (0.28 eV off, or about 100% of their mean size). On those molecules ωB97M-V (7%) and CCSD(T) (5%) met our marks. The highest step of one atom's removal didn't predict the measured activation energies of eight whole etches of Si and SiO₂, and missed our mark. Three of those, all by halogens or their atoms, had a stage for which no path to a stable product was found, and the other five were off by 0.8 eV on average (about 80%). RPBE has no dispersion term, so can put a state that dispersion binds, as it does a large adsorbed molecule, far too high. The methods' agreement is therefore also counted without it. A value “on a cluster” is a hybrid's on the slab, corrected to the named method on a cluster that is cut from it, and so isn't independent of that hybrid's."], "members": [{"member": "F", "note": "Its own record lists a doubt.", "r²SCAN+rVV10": -0.88, "CCSD(T) on a cluster": -0.6, "HSE06-D3(BJ)": -0.68, "rev-vdW-DF2": -0.74, "RPBE": 0.18, "ωB97M-V": -0.73}, {"member": "Cl", "r²SCAN+rVV10": -0.49, "CCSD(T) on a cluster": -0.44, "HSE06-D3(BJ)": -0.44, "rev-vdW-DF2": -0.43, "RPBE": -0.09, "ωB97M-V": -0.45}], "agreement": {"margin": 0.03, "all methods but CCSD(T) on a cluster and RPBE": {"on_each_member's_sign": {"agree": 2, "disagree": 0}, "on_each_pair's_order": {"agree": 1, "disagree": 0}}, "all methods": {"on_each_member's_sign": {"agree": 1, "disagree": 1}, "on_each_pair's_order": {"agree": 0, "disagree": 1}}, "HSE06-D3(BJ) against r²SCAN+rVV10": {"on_each_member's_sign": {"agree": 2, "disagree": 0}, "on_each_pair's_order": {"agree": 1, "disagree": 0}, "mean_difference": 0.125, "mean_absolute_difference_as_percent_of_the_mean_size": 18.2, "mean_absolute_difference_in_changes_between_members_as_percent_of_their_mean_size": 38.5}, "rev-vdW-DF2 against r²SCAN+rVV10": {"on_each_member's_sign": {"agree": 2, "disagree": 0}, "on_each_pair's_order": {"agree": 1, "disagree": 0}, "mean_difference": 0.1, "mean_absolute_difference_as_percent_of_the_mean_size": 14.6, "mean_absolute_difference_in_changes_between_members_as_percent_of_their_mean_size": 20.5}, "ωB97M-V against r²SCAN+rVV10": {"on_each_member's_sign": {"agree": 2, "disagree": 0}, "on_each_pair's_order": {"agree": 1, "disagree": 0}, "mean_difference": 0.095, "mean_absolute_difference_as_percent_of_the_mean_size": 13.9, "mean_absolute_difference_in_changes_between_members_as_percent_of_their_mean_size": 28.2}, "CCSD(T) on a cluster against r²SCAN+rVV10": {"on_each_member's_sign": {"agree": 2, "disagree": 0}, "on_each_pair's_order": {"agree": 1, "disagree": 0}, "mean_difference": 0.165, "mean_absolute_difference_as_percent_of_the_mean_size": 24.1, "mean_absolute_difference_in_changes_between_members_as_percent_of_their_mean_size": 59.0}, "RPBE against r²SCAN+rVV10": {"on_each_member's_sign": {"agree": 1, "disagree": 1}, "on_each_pair's_order": {"agree": 0, "disagree": 1}, "mean_difference": 0.73, "mean_absolute_difference_as_percent_of_the_mean_size": 106.6, "mean_absolute_difference_in_changes_between_members_as_percent_of_their_mean_size": 169.2}}}, {"quantity": "the reaction energy, in eV", "methods_and_checks": ["Plane-wave PAW DFT on slabs in the DFT code, with no zero-point terms. A learned potential proposed the structures, r²SCAN+rVV10 converged them, and any other method is a single point on those. Where 17 saddles from the same search were set against experiments, mostly for small molecules on silicon and metals, r²SCAN+rVV10's energy from the gas was off by 0.38 eV on average (70% of their mean size), and too low in 16. Against seven measured activation energies of eliminations from silanes, halodisilanes and germanes in the gas, r²SCAN+rVV10 with zero-point terms was off by 0.18 eV on average (8%), and missed our mark on the changes between like reactions (0.28 eV off, or about 100% of their mean size). On those molecules ωB97M-V (7%) and CCSD(T) (5%) met our marks. The highest step of one atom's removal didn't predict the measured activation energies of eight whole etches of Si and SiO₂, and missed our mark. Three of those, all by halogens or their atoms, had a stage for which no path to a stable product was found, and the other five were off by 0.8 eV on average (about 80%). RPBE has no dispersion term, so can put a state that dispersion binds, as it does a large adsorbed molecule, far too high. The methods' agreement is therefore also counted without it. A value “on a cluster” is a hybrid's on the slab, corrected to the named method on a cluster that is cut from it, and so isn't independent of that hybrid's."], "members": [{"member": "F", "note": "Its own record lists a doubt.", "r²SCAN+rVV10": 0.28, "CCSD(T) on a cluster": 0.24, "HSE06-D3(BJ)": 0.23, "rev-vdW-DF2": 0.25, "RPBE": 0.33, "ωB97M-V": 0.26}, {"member": "Cl", "r²SCAN+rVV10": 0.1, "CCSD(T) on a cluster": 0.12, "HSE06-D3(BJ)": 0.21, "rev-vdW-DF2": 0.12, "RPBE": 0.03, "ωB97M-V": 0.14}], "agreement": {"margin": 0.03, "all methods but CCSD(T) on a cluster and RPBE": {"on_each_member's_sign": {"agree": 2, "disagree": 0}, "on_each_pair's_order": {"agree": 0, "disagree": 0, "too_close_to_tell": 1}}, "all methods": {"on_each_member's_sign": {"agree": 1, "disagree": 0, "too_close_to_tell": 1}, "on_each_pair's_order": {"agree": 0, "disagree": 0, "too_close_to_tell": 1}}, "HSE06-D3(BJ) against r²SCAN+rVV10": {"on_each_member's_sign": {"agree": 2, "disagree": 0}, "on_each_pair's_order": {"agree": 0, "disagree": 0, "too_close_to_tell": 1}, "mean_difference": 0.03, "mean_absolute_difference_as_percent_of_the_mean_size": 42.1, "mean_absolute_difference_in_changes_between_members_as_percent_of_their_mean_size": 88.9}, "rev-vdW-DF2 against r²SCAN+rVV10": {"on_each_member's_sign": {"agree": 2, "disagree": 0}, "on_each_pair's_order": {"agree": 1, "disagree": 0}, "mean_difference": -0.005, "mean_absolute_difference_as_percent_of_the_mean_size": 13.2, "mean_absolute_difference_in_changes_between_members_as_percent_of_their_mean_size": 27.8}, "ωB97M-V against r²SCAN+rVV10": {"on_each_member's_sign": {"agree": 2, "disagree": 0}, "on_each_pair's_order": {"agree": 1, "disagree": 0}, "mean_difference": 0.01, "mean_absolute_difference_as_percent_of_the_mean_size": 15.8, "mean_absolute_difference_in_changes_between_members_as_percent_of_their_mean_size": 33.3}, "CCSD(T) on a cluster against r²SCAN+rVV10": {"on_each_member's_sign": {"agree": 2, "disagree": 0}, "on_each_pair's_order": {"agree": 1, "disagree": 0}, "mean_difference": -0.01, "mean_absolute_difference_as_percent_of_the_mean_size": 15.8, "mean_absolute_difference_in_changes_between_members_as_percent_of_their_mean_size": 33.3}, "RPBE against r²SCAN+rVV10": {"on_each_member's_sign": {"agree": 1, "disagree": 0, "too_close_to_tell": 1}, "on_each_pair's_order": {"agree": 1, "disagree": 0}, "mean_difference": -0.01, "mean_absolute_difference_as_percent_of_the_mean_size": 31.6, "mean_absolute_difference_in_changes_between_members_as_percent_of_their_mean_size": 66.7}}}]}